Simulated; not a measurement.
{"formula": "Ba4Ta2O9", "space_group": "P6_3/m", "property": "Seebeck coefficient against doping and temperature", "of": {"carriers": "holes"}, "method": {"name": "Boltzmann equation at a constant relaxation time, on HSE06's bands with spin–orbit coupling, as our own script fitted them to its levels and r²SCAN's", "program": "The DFT code and BoltzTraP2 26.3.1", "known_error": "In our only tests with gaps over 1 eV in r²SCAN, on three oxides and TiCoSb, whose gaps reach 2.2 eV, it fell short of all 14 measured coefficients, typically by a third. Our checks add no k-points between the lines that a note describes, so a value can occasionally be off by several times what they show, above all where many bands cross near an edge, as in a supercell."}, "notes": ["Each mass is that of one parabolic band with as many holes and the same conductivity or Seebeck coefficient.", "The values without an axis are for grains of all orientations side by side.", "While one sign of carrier conducts, the coefficient depends on how the relaxation time changes with energy, and not on its length. The second set of values has scattering in proportion to the density of states, which in doped crystals missed measurements by more, nearly always falling short, and sometimes had the wrong sign.", "Doping only moves the Fermi level in the static crystal's bands, which is crude at 10²¹ per cm³. Phonon drag and polarons are left out, and whether the crystal can be so doped or so heated isn't calculated.", "The remaining notes are on the crystal's structure and ground state.", "In a wide-gap oxide of Ti, V, Nb, Ta, Mo or W, the gap in r²SCAN is typically 0 to 15% below the measured edge of absorption, by our tests."], "caution": "Some of these results are doubtful; see the notes after them.", "structure": {"cell": {"a": 6.095, "c": 16.527}, "sites": [["Ba", "2a", 0, 0, 0.25], ["Ba", "2b", 0, 0, 0], ["Ba", "4f", "1/3", "2/3", 0.1336], ["Ta", "4f", "1/3", "2/3", 0.6596], ["O", "6h", 0.4739, 0.046, 0.25], ["O", "12i", 0.1089, 0.3562, 0.6084]], "relaxed_in": "r²SCAN", "starting_structure": "a calculated one from the Materials Project"}, "values": {"net_doping_per_cm3": [1e+18, 1e+19, 1e+20, 1e+21], "seebeck_coefficient_microvolt_per_K": {"300 K": [735, 536, 339, 146], "600 K": [797, 599, 400, 203], "900 K": [831, 632, 434, 236]}, "seebeck_coefficient_with_scattering_by_density_of_states_microvolt_per_K": {"300 K": [697, 499, 302, 118], "600 K": [778, 580, 382, 188], "900 K": [817, 618, 420, 223]}, "seebeck_coefficient_by_axis_microvolt_per_K": {"a": {"300 K": [739, 541, 343, 152], "600 K": [803, 605, 406, 209], "900 K": [836, 638, 439, 241]}, "c": {"300 K": [728, 529, 331, null], "600 K": [null, null, null, null], "900 K": [null, null, null, null]}}, "conductivity_over_relaxation_time_1e18_per_ohm_m_s": {"300 K": [0.0054, 0.054, 0.53, 4.4], "600 K": [0.0033, 0.033, 0.32, 2.9], "900 K": [0.0024, 0.024, 0.24, 2.2]}, "conductivity_over_relaxation_time_by_axis_1e18_per_ohm_m_s": {"a": {"300 K": [0.0052, 0.052, 0.51, 4.3], "600 K": [0.0032, 0.032, 0.32, 2.9], "900 K": [0.0024, 0.024, 0.24, 2.3]}, "c": {"300 K": [0.006, 0.059, 0.58, null], "600 K": [null, null, null, null], "900 K": [null, null, null, null]}}, "fermi_level_below_the_valence_band_top_eV": {"300 K": [-0.17, -0.11, -0.05, 0.02], "600 K": [-0.4, -0.28, -0.16, -0.03], "900 K": [-0.64, -0.46, -0.28, -0.09]}, "conductivity_mass_in_electron_masses": {"300 K": [5.2, 5.2, 5.3, 6.4], "600 K": [8.6, 8.6, 8.7, 9.6], "900 K": [12, 12, 12, 13]}, "seebeck_mass_in_electron_masses": {"300 K": [6.5, 6.5, 6.4, 5.9], "600 K": [5.2, 5.2, 5.2, 4.9], "900 K": [4.5, 4.5, 4.5, 4.3]}, "highest_power_factor_over_relaxation_time_1e10_W_per_m_K2_s": {"300 K": 10, "600 K": 12, "900 K": 12}, "doping_at_that_power_factor_per_cm3": {"300 K": 6e+20, "600 K": 1e+21, "900 K": 1e+21}, "seebeck_coefficient_at_that_power_factor_microvolt_per_K": {"300 K": 187, "600 K": 203, "900 K": 236}, "gap_of_these_bands_eV": 5.58}, "ground_state": {"method": "r²SCAN", "program": "dft", "energy_above_hull_meV_per_atom": 0, "magnetic_order": "none"}, "notes_on_the_results": {"notes": ["The holes are so heavy that they may hop rather than move in bands, which the calculation assumes.", "The bands are r²SCAN's, corrected by a fit to HSE06's own levels at 33 k-points. Near the edges the fit misses a point that is left out of it by about 5 meV, on average.", "The bands have a gap of 5.58 eV, against a gap of 4.58 eV in r²SCAN with spin–orbit coupling.", "The sums count the calculated bands' states within 1.2 eV of the band edges, with BoltzTraP2's limit on the Fermi function's argument (fd._FD_XMAX) set to 60. For the second set, our script finds the mean squared velocity at each energy in bins of 0.005 meV, on up to eight randomly shifted k-meshes.", "BoltzTraP2 interpolated the bands from 105 k-points that symmetry leaves distinct, and misses further points near the edges by about 3 meV. The crystal's lattice planes lie up to 16.5 Å apart, so each k-point near a band edge was put on a line of 12 across the zone, at right angles to those planes. As a check, the sums were repeated with lines of half as many, and with a Fourier series that is smoother from one line to the next, each time with other random shifts. That changes the given tables of Seebeck coefficients and conductivities by 5% or less, with a coefficient's size taken as at least 86 μV/K and at most 500. Any that it changes by over 5%, or doesn't give, is null, as is an axis's coefficient wherever its conductivity is. So is any mass or power factor that rests on one, or itself changes by over 10%, or whose best doping isn't settled.", "The highest power factor is sought among the dopings of 10¹⁷ to 10²¹ per cm³ that give the coefficient the carriers' own sign, and leave the Fermi level within 0.5 eV of the gap. At 600 and 900 K it is still rising at one of those limits."]}, "run_times": {"this_property": ["r²SCAN+SOC single point with band energies, 7 runs (30 atoms, 32 k-points): from 19 s (bands at 3 k-points) to 82 s (bands at 36 k-points) on 16 vCPUs, summing to 5.5 min.", "Gaussian-process model of a hybrid's correction to the bands, 3 runs: 1 to 2 s each on 4 vCPUs (AMD EPYC), summing to 4 s.", "HSE06+SOC single point with band energies, 5 runs (30 atoms, 9 k-points, bands at 6 k-points, light settings): 1.9 to 2.3 min each on 32 vCPUs (AMD EPYC), summing to 11 min.", "BoltzTraP2, band interpolation and Boltzmann transport, 3 runs (30 atoms, 34 bands): from 28 s (105 irreducible k-points) to 55 s (72 irreducible k-points) on 4 vCPUs, summing to 2.0 min.", "Together these used 7.4 vCPU-hours."]}}